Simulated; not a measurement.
{"property": "core-level binding energies and their shifts (XPS)", "surface": "bare Rh(111)", "species": "What this step leaves on the surface.", "step": "Ligand's decomposition on a metal, on bare Rh(111): first NMe₂ is adsorbed alone; and in this step it breaks at its N–C bond", "equation": "NMe₂* → NMe* + CH₃*", "notation": "A star marks what is bound to the surface.", "molecules": ["HNMe₂, dimethylamine"], "structure_from": "r²SCAN+rVV10 in our DFT code relaxed it, after a search with a learned potential. In that functional the step's energy is -0.41 eV, where a negative one is downhill. That doesn't show that the step occurs, and the product may have lower forms.", "series": ["Core levels after a step on several surfaces: first NMe₂ is adsorbed alone; and in this step it breaks at its N–C bond, changing the surface"], "slab": "The slab was cut from the bulk crystal, with 4 atomic layers. The lowest 2 are held at the bulk's places. Here its cell has 64 Rh, 2 C, N and 6 H in all, on 0.99 nm², which makes 1.01 of the added species per nm².", "definition": "A binding energy is the energy that takes one electron out of that atom's core shell, with the other electrons relaxed and the nuclei held, as in the main line of an X-ray photoelectron spectrum (XPS). It counts from the Fermi level. For a shift from a gas, the clean face's work function is added. A shift is this line less the other, so that a positive one is a higher binding energy. Its initial-state part is the change in the depth of the shell's Kohn–Sham level without a hole, and its final-state part is the rest, which is negative where the hole is better screened. Satellites, multiplets and vibrations are left out.", "method": "Plane-wave PAW DFT in VASP 6.6.1, in r²SCAN, RPBE and PBEsol, all on that one structure, with a cutoff of 450 eV, real-space projectors, Gaussian smearing of 0.15 eV, a Γ-centred 3×3 mesh, and the Coulomb kernel cut off across the vacuum. The PAW files are Rh, C, N_GW and H. Each energy is the difference of two self-consistent total energies, with and without the hole (ΔSCF). The hole is spherical and has no spin, and the rest of the core is frozen. The runs have no spin. The electron goes to the Fermi level. Our own classical correction, for a charge and its mirror image with the calculated dipole, takes out the repulsion of the hole's periodic images. Charges are Bader's, from critic2, and count the hole's own. They're only a rough guide to a shift, since a hole makes its atom's basin swell, and the border between two atoms of one element moves easily. So a species' gain of Bader electrons overstates what the hole draws from the slab, most of all where its atom is bonded to the surface. A bond here is a distance within about 0.4 Å of the sum of two covalent radii.", "scale": "The calculation gives only differences, so each functional is made to match one measured line of each element, which no shift depends on: N 1s at 405.52 eV in NH3 gas (as given by Jana and Herbert, 2023); C 1s at 290.84 eV in CH4 gas (as given by Wang and Chong, 2025); Rh 3d5/2 at 307.2 eV from the Fermi level in rhodium (as given by the X-Ray Data Booklet).", "known_errors": "Our lab check was on faces of metals, clean and with atoms or small molecules. r²SCAN missed 19 measured shifts of the substrate's own top atoms by 0.07 eV on average, or 20% of their mean size (RPBE by 0.06 eV and PBEsol by 0.06 eV), and by 0.1 at most, and had the right sign in 15 of the 15 of 0.2 eV or more. It missed 34 binding energies by 0.20 eV on average, or 0.05% (RPBE by 0.26 eV and PBEsol by 0.27 eV), and by 0.7 at most. In a change of those from one species or surface to another it missed by 0.29 eV, or 23% of the changes' mean size. That met our own marks. It had no case like this one, with such a species on this sort of substrate, so these values' errors may be larger. On the molecules by which we chose the PAW files, r²SCAN's shifts differed on average from those of all-electron PySCF, whose whole core relaxes, by 0.04 eV for N (1%; 8 molecules; 0.02 eV in the final-state part alone) and 0.05 eV for C (1%; 10 molecules; 0.03 eV in the final-state part alone). No all-electron calculation has tested the frozen core of Rh. In tests on Al, Cu or Ru, a line moved by 0.02 eV on average and 0.07 at most with the holes twice as far apart, at the same coverage (6 holes, in PBEsol); by 0.01 eV on average and 0.02 at most with a finer k-mesh (6 holes, in PBEsol); by 0.04 eV on average and 0.14 at most with a cutoff of 600 eV and exact projectors (6 holes, in r²SCAN). At the top of a tall species the holes' distance moved one by 0.11 eV. No thicker slab of a metal was tested. No shift of a surface species from a free molecule was checked against measurements, and such a one also has the error of the face's vacuum level. The lines are for this coverage, and include the field of the species in the other cells. In three PBEsol tests outside metals, a quarter of the coverage moved a line by 0.14 to 0.37 eV, or 14 to 27% of the species' change to the vacuum level. A line also depends on its structure: bonds 0.02 Å shorter moved one molecule's Hf 4f by 0.22 eV.", "substrate": {"about": "Its own lines are of a hole in a supercell of 64 atoms of the bulk crystal, at the slab's calculated lattice. The scales' crystals have lattices of their own, so even a pure metal's line can differ a little from the one that sets its scale.", "binding_energy_eV": {"Rh 3d5/2": {"r²SCAN": 307.22, "RPBE": 307.22, "PBEsol": 307.22}}, "clean_face's_work_function_eV": {"r²SCAN": 5.14, "RPBE": 4.97, "PBEsol": 5.29}, "work_function_with_the_species_in_r²SCAN_eV": 4.32}, "lines": [{"line": "N 1s", "atom": "N1", "which_is": "N in CH3N, bonded to C, and to 3 Rh of the surface", "atoms_like_it_with_itself": 1, "bond_lengths_ang": {"C": [1.45], "surface Rh": [1.97, 1.97, 1.97]}, "height_over_the_clean_face's_outermost_heavy_atom_ang": 1.3, "binding_energy_eV": {"r²SCAN": 397.99, "RPBE": 398.09, "PBEsol": 398.32}, "shifts": [{"from": "free HNMe2's N bonded to H and 2 C", "eV": {"r²SCAN": -1.74, "RPBE": -1.78, "PBEsol": -1.36}, "initial-state_part_in_r²SCAN_eV": 3.12, "final-state_part_in_r²SCAN_eV": -4.86}], "in_r²SCAN": {"bader_charge_without_and_with_the_hole_e": [-0.9, -1.01], "species'_gain_of_bader_electrons_with_the_hole": 1.0, "correction_for_the_hole's_images_already_included_eV": 0.0}}, {"line": "C 1s", "atom": "C2", "which_is": "C in CH3, bonded to 3 H, and to 3 Rh of the surface", "atoms_like_it_with_itself": 1, "bond_lengths_ang": {"H": [1.11, 1.11, 1.11], "surface Rh": [2.24, 2.27, 2.28]}, "height_over_the_clean_face's_outermost_heavy_atom_ang": 1.7, "binding_energy_eV": {"r²SCAN": 284.04, "RPBE": 284.12, "PBEsol": 284.16}, "shifts": [{"from": "free HNMe2's C bonded to 3 H and N", "eV": {"r²SCAN": -2.23, "RPBE": -2.27, "PBEsol": -1.96}, "initial-state_part_in_r²SCAN_eV": 1.67, "final-state_part_in_r²SCAN_eV": -3.9}], "in_r²SCAN": {"bader_charge_without_and_with_the_hole_e": [-0.4, -1.15], "species'_gain_of_bader_electrons_with_the_hole": 0.73, "correction_for_the_hole's_images_already_included_eV": -0.01}}, {"line": "C 1s", "atom": "C3", "which_is": "C in CH3N, bonded to 3 H and N", "atoms_like_it_with_itself": 1, "bond_lengths_ang": {"H": [1.09, 1.09, 1.09], "N": [1.45]}, "height_over_the_clean_face's_outermost_heavy_atom_ang": 2.7, "binding_energy_eV": {"r²SCAN": 285.21, "RPBE": 285.24, "PBEsol": 285.17}, "shifts": [{"from": "free HNMe2's C bonded to 3 H and N", "eV": {"r²SCAN": -1.05, "RPBE": -1.14, "PBEsol": -0.95}, "initial-state_part_in_r²SCAN_eV": 1.6, "final-state_part_in_r²SCAN_eV": -2.65}], "in_r²SCAN": {"bader_charge_without_and_with_the_hole_e": [0.29, -0.75], "species'_gain_of_bader_electrons_with_the_hole": 0.62, "correction_for_the_hole's_images_already_included_eV": -0.06}}, {"line": "Rh 3d5/2", "atom": "Rh4", "which_is": "surface Rh bonded to 9 Rh, and to N of the species", "atoms_like_it_with_itself": 3, "bond_lengths_ang": {"Rh": "2.65 to 2.77", "species N": [1.97]}, "height_over_the_clean_face's_outermost_heavy_atom_ang": 0.1, "binding_energy_eV": {"r²SCAN": 307.21, "RPBE": 307.18, "PBEsol": 307.17}, "shifts": [{"from": "the substrate's own line", "eV": {"r²SCAN": -0.01, "RPBE": -0.04, "PBEsol": -0.05}, "initial-state_part_in_r²SCAN_eV": -0.15, "final-state_part_in_r²SCAN_eV": 0.14}], "in_r²SCAN": {"bader_charge_without_and_with_the_hole_e": [0.14, 0.01], "range_of_the_like_atoms'_initial-state_shifts_from_this_one_eV": [-0.07, 0.0], "correction_for_the_hole's_images_already_included_eV": 0.0}}, {"line": "Rh 3d5/2", "atom": "Rh5", "which_is": "surface Rh bonded to 9 Rh, and to C of the species", "atoms_like_it_with_itself": 3, "bond_lengths_ang": {"Rh": "2.66 to 2.71", "species C": [2.28]}, "height_over_the_clean_face's_outermost_heavy_atom_ang": 0.1, "binding_energy_eV": {"r²SCAN": 306.96, "RPBE": 306.95, "PBEsol": 306.96}, "shifts": [{"from": "the substrate's own line", "eV": {"r²SCAN": -0.25, "RPBE": -0.27, "PBEsol": -0.26}, "initial-state_part_in_r²SCAN_eV": -0.32, "final-state_part_in_r²SCAN_eV": 0.07}], "in_r²SCAN": {"bader_charge_without_and_with_the_hole_e": [0.04, -0.08], "range_of_the_like_atoms'_initial-state_shifts_from_this_one_eV": [-0.07, 0.03], "correction_for_the_hole's_images_already_included_eV": 0.0}}], "agreement_of_the_functionals": {"shifts_whose_sign_they_agree_on": 4, "shifts_whose_sign_they_disagree_on": 0, "other_shifts_within_0.1_eV_of_zero_in_one_or_more": 1, "their_mean_span": "0.20 eV, or 18% of the shifts' mean size"}, "clean_face's_top_atoms'_binding_energies_in_r²SCAN_eV": ["Rh bonded to 9 Rh, 0.0 Å deep: 306.79", "Rh bonded to 12 Rh, 2.2 Å deep: 307.41"], "structure": {"about": "In Å, with z along the outward normal. The atoms with lines are numbered, and the rest of the species and the slab's nearest atoms follow.", "cell_ang": [[10.714, 0.0, 0.0], [-5.357, 9.279, 0.0], [0.0, 0.0, 20.0]], "atoms": ["N1 0.00 0.00 0.00", "C2 4.06 0.79 0.40", "C3 0.00 -0.01 1.45", "Rh4 0.00 1.58 -1.18", "Rh5 4.03 -0.80 -1.23", "H -0.89 0.51 1.82", "H -0.02 -1.04 1.81", "H 0.89 0.49 1.83", "H 4.04 -0.25 0.82", "H 3.18 1.32 0.82", "H 4.96 1.28 0.84", "Rh -1.36 -0.79 -1.18", "Rh 1.34 -0.80 -1.20", "Rh 2.71 1.58 -1.25", "Rh 5.38 1.55 -1.24", "Rh -1.33 3.86 -1.27", "Rh 1.34 3.87 -1.27", "Rh 4.02 -2.31 -3.41", "Rh 2.69 -3.10 -1.27", "Rh 5.37 -3.10 -1.27", "Rh 2.68 0.00 -3.42", "Rh 5.37 -0.01 -3.43", "Rh 1.35 2.30 -3.40", "Rh -1.33 2.31 -3.43", "Rh -2.70 1.57 -1.28", "Rh 6.73 -0.80 -1.27", "Rh 0.01 0.00 -3.45", "Rh 5.37 6.14 -1.28", "Rh 4.02 3.89 -1.28"]}, "run_times": ["the ground state of a slab in VASP, in PBEsol and then RPBE and then r²SCAN (73 atoms): 3,490 s on 16 vCPUs (AMD EPYC).", "a core hole of a slab in VASP, in PBEsol and then RPBE and then r²SCAN, 5 runs (73 atoms): 1,404 to 4,455 s each on 16 vCPUs (AMD EPYC, Intel Xeon)."]}